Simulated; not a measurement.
{"formula": "CsMnSn3O8", "space_group": "P1", "property": "electric field gradients and quadrupole couplings", "method": {"name": "r²SCAN+U (U = 1.7 eV on Mn)", "program": "dft", "known_error": "In our tests on 74 crystals, none a known magnet or with a U, 83 quadrupole couplings lay typically 10% from the measured ones, but small ones can be far off, and in four salts with nearly degenerate d orbitals Fe's Mössbauer splittings were mostly 1.6 to 3 times too large."}, "notes": ["The gradients are for atoms at rest. Vzz is the tensor's principal value of largest size. A coupling is the size of eQVzz/h, for the isotope's tabulated quadrupole moment Q (Stone, IAEA, INDC(NDS)-0833, 2021). A site's number counts its element's sites in the structure's order.", "Spin–orbit coupling is left out, which can move the gradients at and beside Sn. In our tests it moved some heavy elements' by next to nothing, and Bi's in Bi₂Se₃ by over half.", "The gradients are those of the magnetic state, whose order, uneven filling of the orbitals or slight distortion can give a site a gradient or an asymmetry that the structure's symmetry forbids. Where it makes a site's atoms differ, the largest is given. An NQR line leaves out the hyperfine field of that order, which would split it.", "The remaining notes are on the crystal's structure and ground state.", "In our tests on oxides, the gap in r²SCAN with a U missed measured ones by 0.5 eV on average, and was about as often too wide as too narrow.", "r²SCAN+U can choose the wrong magnetic order, or give one to a crystal that really has none."], "caution": "Some of these results are doubtful; see the notes after them.", "structure": {"cell": {"a": 3.224, "b": 7.513, "c": 7.601, "alpha": 87.73, "beta": 79.75, "gamma": 78.7}, "sites": [["Cs", "1a", 0, 0, 0], ["Mn", "1a", 0.3583, 0.5158, 0.8158], ["Sn", "1a", 0.1796, 0.1986, 0.5174], ["Sn", "1a", 0.6724, 0.4942, 0.1719], ["Sn", "1a", 0.865, 0.8143, 0.4953], ["O", "1a", 0.0142, 0.3866, 0.7058], ["O", "1a", 0.0511, 0.6301, 0.2923], ["O", "1a", 0.2868, 0.3668, 0.0455], ["O", "1a", 0.3553, 0.9553, 0.368], ["O", "1a", 0.3581, 0.7059, 0.6268], ["O", "1a", 0.6581, 0.6469, 0.9456], ["O", "1a", 0.6927, 0.2992, 0.3695], ["O", "1a", 0.6929, 0.0574, 0.6403]], "relaxed_in": "r²SCAN+U (U = 1.7 eV on Mn)", "starting_structure": "a guess, made by putting other elements into another crystal's structure, and relaxing or resizing it with learned potentials"}, "values": {"sites": {"Cs": {"Vzz_1e21_V_per_m2": 6.02, "asymmetry": 0.74, "isotope": "133Cs", "quadrupole_coupling_size_MHz": 0.499, "highest_NQR_line_MHz": 0.101}, "Mn": {"Vzz_1e21_V_per_m2": -2.44, "asymmetry": 0.85, "Vzz_axis": "at 71° to its shortest bond (to O)", "isotope": "55Mn", "quadrupole_coupling_size_MHz": 19.5, "highest_NQR_line_MHz": 5.28}, "Sn1": {"Vzz_1e21_V_per_m2": -9.56, "asymmetry": 0.95}, "Sn2": {"Vzz_1e21_V_per_m2": 9.69, "asymmetry": 0.63}, "Sn3": {"Vzz_1e21_V_per_m2": 6.81, "asymmetry": 0.57}, "O1": {"Vzz_1e21_V_per_m2": -8.08, "asymmetry": 0.99, "isotope": "17O", "quadrupole_coupling_size_MHz": 5.0, "highest_NQR_line_MHz": 1.32}, "O2": {"Vzz_1e21_V_per_m2": -9.69, "asymmetry": 0.13, "isotope": "17O", "quadrupole_coupling_size_MHz": 6.0, "highest_NQR_line_MHz": 1.79}, "O3": {"Vzz_1e21_V_per_m2": -4.75, "asymmetry": 0.49, "isotope": "17O", "quadrupole_coupling_size_MHz": 2.94, "highest_NQR_line_MHz": 0.846}, "O4": {"Vzz_1e21_V_per_m2": -5.22, "asymmetry": 0.13, "isotope": "17O", "quadrupole_coupling_size_MHz": 3.23, "highest_NQR_line_MHz": 0.965}, "O5": {"Vzz_1e21_V_per_m2": -9.42, "asymmetry": 0.38, "isotope": "17O", "quadrupole_coupling_size_MHz": 5.83, "highest_NQR_line_MHz": 1.7}, "O6": {"Vzz_1e21_V_per_m2": 5.49, "asymmetry": 0.96, "isotope": "17O", "quadrupole_coupling_size_MHz": 3.4, "highest_NQR_line_MHz": 0.904}, "O7": {"Vzz_1e21_V_per_m2": -9.89, "asymmetry": 0.1, "isotope": "17O", "quadrupole_coupling_size_MHz": 6.12, "highest_NQR_line_MHz": 1.83}, "O8": {"Vzz_1e21_V_per_m2": -5.23, "asymmetry": 0.12, "isotope": "17O", "quadrupole_coupling_size_MHz": 3.24, "highest_NQR_line_MHz": 0.968}}}, "ground_state": {"method": "r²SCAN+U", "program": "dft", "energy_above_hull_meV_per_atom": 0, "magnetic_order": "antiferromagnetic"}, "notes_on_the_results": {"notes": ["By Löwdin's projections, Mn's d orbitals hold 5.00 electrons, and dxy + dx²−y² − (dxz + dyz)/2 − dz² is −0.32, with z along the axis of Vzz. These counts move charge from anions to cations, so they compare only between sites with like neighbours, and to about 0.03 electron. A positive imbalance makes Vzz more positive, but uneven p orbitals, which aren't counted, often outweigh it.", "Where the asymmetry is near 1, Vzz's sign and axis say little.", "The remaining notes are on the crystal's structure and ground state.", "The electrons with a U may settle in several states, and this is the lowest that a search found in this cell."]}, "run_times": {"this_property": ["r²SCAN+U single point with electric field gradients (26 atoms, 120 k-points, spin-polarised): 72 s on 16 vCPUs (Intel Xeon).", "r²SCAN+U single point (26 atoms, 120 k-points, spin-polarised): 2.1 min on 16 vCPUs (Intel Xeon).", "Together these used 53 vCPU-minutes."]}}